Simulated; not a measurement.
{"formula": "Ba3Sr2CaS6", "space_group": "C2/m", "property": "refractive index and optical absorption", "method": {"name": "r²SCAN+rVV10 by independent particles, moved to HSE06's gap, without excitons, local fields, phonons or spin–orbit coupling", "program": "dft", "known_error": "In our tests on 54 crystals with direct gaps over 1.2 eV, it missed the refractive index measured below the gap by 3% on average, while Abbe numbers were about a quarter too high, and absorption near the edge was often only half the measured."}, "notes": ["The onsets share the error of HSE06's gap. In our tests on 150 semiconductors to which it gave 1 to 4 eV, HSE06 missed the measured gap by 0.3 eV on average, and was up to about 1 eV too narrow in ionic ones.", "Coordinates of k are in the reciprocal axes of the conventional cell.", "The remaining notes are on the crystal's structure and ground state.", "The gap in r²SCAN+rVV10 is typically 20 to 30% too narrow, by our tests."], "values": {"refractive_index_at_long_wavelengths": 2.11, "electronic_permittivity": 4.44, "refractive_index_at_589_nm": 2.2, "birefringence_at_long_wavelengths": 0.007, "birefringence_at_589_nm": 0.01, "abbe_number": 16, "onset_of_direct_absorption_at_1_per_μm_eV": 3.5, "onset_above_band_gap_eV": 0.36, "onset_of_direct_absorption_at_10_per_μm_eV": 3.7, "direct_absorption_at_589_nm_per_μm": 0, "efficiency_of_an_ideal_solar_cell_0.5_μm_thick_by_direct_absorption_percent": 1.1}, "structure": {"cell": {"a": 7.521, "b": 13.022, "c": 7.551, "beta": 109.41}, "sites": [["Ba", "2a", 0, 0, 0], ["Ba", "4g", 0, 0.3325, 0], ["Sr", "4h", 0, 0.1666, 0.5], ["Ca", "2d", 0, 0.5, 0.5], ["S", "4i", 0.2517, 0, 0.7317], ["S", "8j", 0.2397, 0.3373, 0.731]], "relaxed_in": "r²SCAN+rVV10", "starting_structure": "a calculated one from the Alexandria database"}, "ground_state": {"method": "r²SCAN+rVV10", "program": "dft", "energy_above_hull_meV_per_atom": 30, "magnetic_order": "none"}, "notes_on_the_results": {"notes": ["Every transition is moved up by 0.65 eV, which makes the least direct gap 3.50 eV, as in HSE06. The band gap in HSE06 is 3.14 eV, and without phonons nothing is absorbed between the two.", "The transition across r²SCAN+rVV10's least direct gap, at the zone-boundary point k = (0, 1, 0), is allowed: its Kane energy 2|p|²/m is 1.44 eV, as a mean over polarisations. Another strong transition lies only 0.06 eV higher, and isn't counted.", "The polarisations' onsets lie close together: their spread, from where one reaches 1 per μm to where all do, is 0.03 eV.", "Up to 10 eV, the mean ε₂, smoothed, has a peak of 7.0 at 7.5 eV.", "Sunlight (AM1.5G) offers 1.2 mA/cm² above the band gap of 3.14 eV, of which a film 500 nm thick on a mirror, with no reflection at its front, absorbs 0.4 by direct transitions. With only the radiative loss of a perfect absorber with that gap, a film's efficiency would be 1.1%. With so indirect a gap a real film also absorbs with a phonon's help, as silicon does, and could be far more efficient."]}, "run_times": {"this_property": ["HSE06 single point with band energies, 2 runs (12 atoms, 3×3×3 k-mesh): 21 s (bands at 1 k-point) and 22 s (bands at 4 k-points) on 16 vCPUs (AMD EPYC).", "r²SCAN+rVV10 single point with independent-particle optics, 2 runs (12 atoms, 60 k-points): 34 s (1 k-point for the optics, 57 empty bands) and 11 min (92 empty bands) on 4 vCPUs (AMD EPYC).", "Together these used 59 vCPU-minutes."]}}